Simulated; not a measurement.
{"material": "amorphous Sn₅₃Zn₄₇ oxide", "family": "amorphous oxide semiconductors", "design": {"base": "Zn", "second": "Sn", "second_percent": 53, "third": null, "third_percent": 0, "fourth": null, "fourth_percent": 0}, "nominal_atomic_percent": {"O": 60.47, "Sn": 20.95, "Zn": 18.58}, "method": "One cell of this glass, which learned potentials quenched from the melt and DFT then relaxed. One cell's values scatter about the glass's. Springs kept the hot anions from pairing. So fast a quench leaves more disorder than a real glass has, and the composition may really crystallise or unmix. VASP then calculated the cells in r²SCAN+rVV10 at one k-point, without spin. A learned potential proposes how the ions follow a strain or a field, and directions in which it slides are pinned. That can leave one cell's modulus a fifth too high. The moduli are Voigt's averages, an upper bound. Neighbours are counted within 1.32 times the cation's usual distance to its three nearest anions, and their means are over the cations. The mean bond length averages each kind of bond's median. The formation energy is from the elements' crystals and molecules, with no correction. The electrons' responses are plain r²SCAN's. The spectrum is of independent electrons on a finer mesh, with the empty bands raised by HSE06's shift. Tauc's line is fitted where α is 30,000 to 200,000 per cm, and no gap is given where it ends well below the cells' lowest transitions. The index is at 633 nm, from ε∞ in a finite field, with that spectrum's dispersion.", "check_against_measurements": {"summary": "Against measurements on dense films and bulk glasses of oxides and oxynitrides, this method's mean error, and its root-mean-square error in a change, were: density 1% low and 5% (45 cases); Young's modulus 18% low and 21% (29 cases); index 1% high and 3% (34 cases); dielectric constant κ 3% low and 37% (76 cases); Tauc gap 13% low and 23% (31 cases, and 1 with no value). Over amorphous materials of all sorts, they were 1% high and 2% for 50 bond lengths, and 1% high and 13% for 53 coordination numbers. No formation energy or thermal conductivity was compared.", "properties": {"density": {"bar": "met", "least_change_taken_as_resolved": "12%"}, "Young's modulus": {"bar": "missed, with an error in a change of 21% (23% among films), against a bar of 11% and 64% for predicting no change", "least_change_taken_as_resolved": "26%"}, "refractive index": {"bar": "missed, with an error in a change of 4.1% among films, against a bar of 3.5% and 19% for predicting no change", "least_change_taken_as_resolved": "7%"}, "dielectric constant κ": {"bar": "missed, with an error in a change of 37% (45% among films), against a bar of 15% and 90% for predicting no change", "least_change_taken_as_resolved": "57%"}, "mean bond length": {"bar": "missed, with an error in a change of 2.7% among films, against a bar of 2% and 22% for predicting no change", "least_change_taken_as_resolved": "4%"}, "mean coordination number": {"bar": "missed, with an error in a change of 13% (15% among films), against a bar of 10% and 69% for predicting no change", "least_change_taken_as_resolved": "17%"}}}, "atoms_in_the_cell": {"O": 61, "Sn": 21, "Zn": 19}, "density_g_per_cm3": 6.088, "youngs_modulus_gpa": 106.986, "mean_coordination": 5.2, "mean_bond_length_angstrom": 2.047, "formation_energy_ev_per_atom": -1.663, "bulk_modulus_gpa": 106.587, "shear_modulus_gpa": 40.138, "failures": [], "structure_from_the_learned_potential": {"cubic_cell_side_angstrom": 10.884, "positions_angstrom": {"O": [[7.235, 5.43, 9.487], [2.029, 10.397, 9.981], [4.224, 3.158, 5.86], [7.404, 2.679, 3.212], [0.366, 1.73, 10.24], [9.499, 2.311, 5.231], [4.149, 9.615, 0.648], [10.433, 10.329, 4.326], [5.382, 6.881, 3.451], [1.783, 8.282, 4.153], [3.608, 6.728, 10.417], [5.646, 1.603, 1.502], [9.024, 0.737, 10.653], [8.483, 2.235, 8.353], [1.545, 6.836, 7.491], [3.11, 1.547, 8.464], [8.008, 5.832, 4.608], [5.715, 8.845, 6.054], [9.597, 7.432, 7.902], [0.367, 1.641, 7.589], [1.764, 3.976, 7.281], [2.353, 5.409, 4.783], [9.293, 7.138, 10.469], [9.826, 4.326, 10.625], [0.139, 9.42, 1.321], [2.438, 0.237, 5.782], [7.745, 5.262, 1.889], [4.606, 6.423, 6.126], [0.721, 9.582, 7.318], [8.9, 10.833, 7.127], [7.202, 3.434, 5.774], [1.109, 2.722, 4.577], [3.027, 1.494, 0.686], [10.301, 9.702, 9.583], [2.956, 7.097, 2.114], [9.663, 4.564, 7.358], [2.548, 4.323, 2.234], [6.021, 7.519, 0.823], [7.778, 10.115, 1.505], [7.473, 8.482, 4.099], [3.433, 9.236, 8.276], [1.255, 7.382, 10.252], [7.457, 6.705, 6.931], [9.102, 7.687, 2.057], [6.508, 0.898, 5.365], [7.729, 9.099, 9.818], [4.973, 9.826, 3.157], [5.73, 7.582, 8.912], [7.754, 2.722, 0.475], [4.059, 4.958, 8.43], [10.441, 4.852, 4.946], [5.288, 4.185, 3.271], [0.451, 6.079, 2.046], [10.837, 1.409, 1.946], [5.046, 4.254, 0.311], [4.174, 1.611, 3.768], [9.989, 3.85, 2.538], [5.798, 0.199, 9.872], [1.964, 4.307, 10.306], [10.215, 7.763, 5.331], [2.197, 10.697, 2.526]], "Sn": [[5.702, 2.656, 4.556], [7.966, 1.647, 6.496], [9.187, 9.105, 0.42], [9.817, 2.552, 0.68], [0.973, 4.513, 3.419], [9.886, 0.681, 8.812], [4.584, 8.19, 2.056], [3.464, 4.844, 6.525], [7.09, 0.734, 0.385], [4.08, 0.456, 2.165], [9.303, 6.243, 6.228], [8.592, 3.972, 4.14], [0.108, 3.306, 6.392], [1.191, 0.241, 0.777], [6.416, 3.686, 1.66], [5.249, 5.793, 9.857], [0.391, 8.128, 8.678], [7.812, 7.327, 8.894], [2.278, 10.783, 7.73], [6.347, 7.136, 5.253], [9.539, 5.838, 1.096]], "Zn": [[6.245, 10.003, 4.631], [3.971, 0.712, 9.967], [9.379, 8.718, 3.716], [2.112, 5.914, 0.728], [3.235, 3.426, 0.624], [4.556, 8.092, 7.331], [8.592, 4.104, 8.999], [2.263, 5.78, 9.029], [10.074, 9.656, 6.114], [7.203, 7.178, 2.401], [2.854, 1.953, 5.132], [3.827, 5.547, 3.326], [1.728, 2.811, 9.05], [10.626, 1.28, 3.854], [5.804, 9.085, 10.279], [1.145, 8.043, 2.37], [1.64, 10.118, 4.367], [1.452, 7.241, 5.623], [2.946, 8.602, 10.14]]}}, "structure_relaxed_by_dft": {"cubic_cell_side_angstrom": 10.872, "positions_angstrom": {"O": [[7.229, 5.424, 9.482], [2.018, 10.394, 9.964], [4.224, 3.154, 5.854], [7.399, 2.662, 3.204], [0.361, 1.737, 10.222], [9.482, 2.307, 5.233], [4.156, 9.606, 0.626], [10.42, 10.316, 4.319], [5.373, 6.877, 3.447], [1.81, 8.277, 4.155], [3.595, 6.715, 10.401], [5.639, 1.603, 1.493], [9.015, 0.733, 10.641], [8.48, 2.234, 8.35], [1.532, 6.826, 7.488], [3.119, 1.546, 8.447], [7.995, 5.824, 4.599], [5.701, 8.852, 6.045], [9.587, 7.421, 7.892], [0.374, 1.625, 7.572], [1.766, 3.973, 7.278], [2.347, 5.398, 4.782], [9.273, 7.13, 10.453], [9.823, 4.328, 10.614], [0.134, 9.413, 1.321], [2.437, 0.234, 5.78], [7.742, 5.249, 1.891], [4.594, 6.427, 6.122], [0.704, 9.584, 7.321], [8.882, 10.82, 7.119], [7.189, 3.437, 5.772], [1.105, 2.715, 4.576], [3.018, 1.495, 0.685], [10.287, 9.69, 9.582], [2.95, 7.092, 2.109], [9.653, 4.558, 7.349], [2.544, 4.309, 2.237], [6.017, 7.48, 0.807], [7.758, 10.103, 1.507], [7.473, 8.477, 4.101], [3.413, 9.223, 8.272], [1.238, 7.366, 10.252], [7.447, 6.698, 6.923], [9.095, 7.679, 2.053], [6.502, 0.894, 5.363], [7.724, 9.097, 9.792], [4.98, 9.812, 3.131], [5.72, 7.578, 8.9], [7.75, 2.727, 0.468], [4.074, 4.934, 8.425], [10.43, 4.847, 4.943], [5.288, 4.181, 3.273], [0.45, 6.076, 2.058], [10.824, 1.41, 1.946], [5.039, 4.258, 0.317], [4.174, 1.593, 3.768], [9.984, 3.838, 2.539], [5.804, 0.213, 9.844], [1.949, 4.296, 10.299], [10.21, 7.754, 5.321], [2.201, 10.669, 2.517]], "Sn": [[5.696, 2.645, 4.551], [7.951, 1.649, 6.497], [9.17, 9.096, 0.42], [9.81, 2.556, 0.678], [0.972, 4.506, 3.422], [9.878, 0.673, 8.799], [4.584, 8.174, 2.037], [3.469, 4.837, 6.523], [7.084, 0.736, 0.381], [4.078, 0.454, 2.156], [9.298, 6.236, 6.216], [8.58, 3.967, 4.131], [0.112, 3.296, 6.389], [1.187, 0.245, 0.775], [6.409, 3.682, 1.658], [5.245, 5.794, 9.852], [0.387, 8.119, 8.672], [7.799, 7.318, 8.879], [2.266, 10.779, 7.726], [6.339, 7.14, 5.25], [9.532, 5.837, 1.095]], "Zn": [[6.237, 10.004, 4.612], [3.968, 0.697, 9.954], [9.378, 8.718, 3.703], [2.103, 5.907, 0.73], [3.235, 3.426, 0.622], [4.54, 8.097, 7.319], [8.58, 4.102, 8.993], [2.254, 5.763, 9.015], [10.051, 9.636, 6.106], [7.201, 7.166, 2.41], [2.848, 1.953, 5.13], [3.822, 5.543, 3.331], [1.736, 2.802, 9.044], [10.611, 1.275, 3.855], [5.797, 9.086, 10.254], [1.146, 8.043, 2.378], [1.644, 10.113, 4.361], [1.458, 7.224, 5.613], [2.933, 8.585, 10.139]]}}, "run_times": ["melt and quench on the learned potential PET-MAD-S 1.6, 6 runs (99 to 101 atoms): 5,002 to 11,891 s each on 4 vCPUs (AMD EPYC, Intel Xeon).", "r²SCAN+rVV10 relaxation in VASP, 6 runs (99 to 101 atoms): 692 to 1,777 s each on 16 vCPUs (AMD EPYC, Intel Xeon).", "r²SCAN response to a field in VASP, 4 runs (99 to 101 atoms): 1,557 to 2,090 s each on 16 vCPUs (Intel Xeon).", "r²SCAN+rVV10 force constants in VASP, 4 runs (99 to 101 atoms): 1,580 to 1,918 s each on 16 vCPUs (AMD EPYC, Intel Xeon).", "r²SCAN+rVV10 elastic constants in VASP, 6 runs (99 to 101 atoms): 2,300 to 3,432 s each on 16 vCPUs (AMD EPYC, Intel Xeon).", "HSE06 levels in VASP, 4 runs (99 to 101 atoms): 222 to 334 s each on 16 vCPUs (AMD EPYC, Intel Xeon).", "r²SCAN optical spectrum in VASP, 4 runs (99 to 101 atoms): 1,175 to 1,762 s each on 16 vCPUs (AMD EPYC, Intel Xeon)."]}